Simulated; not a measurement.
{"material": "amorphous Zr₆₀Hf₂₅Al₁₅ oxide", "nominal_atomic_percent": {"Al": 5.13, "Hf": 8.55, "O": 65.81, "Zr": 20.51}, "how_its_cells_were_made": "The learned potential PET-MAD-S 1.6 cooled 6 melts of about 99 atoms (starting temperature 4100 to 4400 K) at 91 to 97 K/ps, with its pressure corrected to DFT's, to 45% of their starting temperature, and then to 300 K in a few ps. VASP, in r²SCAN+rVV10 without spin, then relaxed each glass's atoms and volume at 0 K. Springs kept the hot anions from pairing. So fast a quench leaves more disorder than a real glass has, and the composition may really crystallise or unmix.", "cells": 6, "density": {"method": "The volume that VASP's r²SCAN+rVV10 gave after the learned potential's quench.", "known_error": "It was 4% from the measured density (root mean square) in 45 oxide glasses and dense films.", "g_per_cm3": 6.26}, "thermal_conductivity": {"method": "Calculated by the harmonic theory of Allen and Feldman, in r²SCAN+rVV10 without spin, by our plane-wave PAW DFT code. That relaxed each cell's atoms again at its volume, to 0.003 eV/Å, and found its force constants by perturbation theory, at 500 eV and Γ. They were interpolated to 4×4×4 wavevectors, with the long-ranged forces of the Born charges. A mode's diffusivity sums its couplings to the others by the heat flux, and we gave that sum's delta function a Gaussian's standard deviation of 1.1 to 1.2 meV, which is four spacings of the lower half of the modes. The modes have Bose–Einstein statistics, and the structure is frozen at every temperature. Anharmonicity, the long free paths of sound waves, any electrons' heat and a film's interfaces are left out.", "known_error": "It usually reads low, and it failed its check on films. For about 55 bulk oxide glasses at room temperature, it gave a median 0.8 of the measured value, and 0.65 to 1.1 for eight in ten. About a quarter of those were measured as diffusivities, which we multiplied by our own heat capacities. For 19 oxide and nitride films the median was 0.8 too, but that range was 0.5 to 1.6, and it predicted the changes between one laboratory's films no better than assuming none. In–Zn and In–Ga–Zn oxides read 0.45 to 0.75, and no oxide of Hf or Zr could be checked. Other temperatures are nearly unchecked, and the cold values can be much lower still, as Si₃N₄'s was at 100 K.", "numerical_tests": "In tests on three to fourteen oxide cells each, other k-points, a higher cutoff or HSE06 moved the value at 300 K by under 2%. Twice the atoms moved Al₂O₃'s by 2%, and SiO₂'s by −1 ± 8%. VASP's force constants, with our own sum, agreed within 3% in two cells.", "at_300_k_w_per_m_k": 0.957, "its_standard_error_over_the_cells": 0.006, "by_cell_at_300_k_w_per_m_k": {"1": 0.956, "2": 0.952, "3": 0.954, "4": 0.958, "5": 0.936, "6": 0.984}, "thermal_diffusivity_at_300_k_mm2_per_s": 0.379, "by_temperature_w_per_m_k": {"100 K": 0.444, "150 K": 0.636, "200 K": 0.78, "250 K": 0.883, "300 K": 0.957, "400 K": 1.05, "500 K": 1.1, "600 K": 1.13}}, "minimum_thermal_conductivity": {"method": "Cahill and Pohl's formula, for comparison, with the speeds of sound from Voigt's averages of VASP's r²SCAN+rVV10 elastic constants. For those a learned potential proposed how the ions follow a strain.", "known_error": "For about 75 oxides and nitrides, the value at 300 K was a median 1.0 times the measured one, and 0.7 to 1.6 for eight in ten. Such cells' Young's moduli average about a fifth under the measured ones, so the speeds are probably a tenth low.", "longitudinal_and_transverse_speeds_km_per_s": [5.72, 3.01], "at_300_k_w_per_m_k": 1.1, "at_high_temperature_w_per_m_k": 1.2}, "thermodynamics": {"method": "Our harmonic sums over the same r²SCAN+rVV10 modes of our DFT code, at constant volume.", "known_error": "They weren't checked against measurements. They leave out anharmonicity, expansion, the glass transition and the configurational entropy.", "heat_capacity_j_per_g_k": {"100 K": 0.153, "150 K": 0.241, "200 K": 0.312, "250 K": 0.365, "300 K": 0.404, "400 K": 0.453, "500 K": 0.481, "600 K": 0.498}, "vibrational_entropy_at_300_k_j_per_k_and_mole_of_atoms": 18.3, "zero_point_energy_mev_per_atom": 71.0}, "vibrations": {"method": "Our sums over the same harmonic r²SCAN+rVV10 modes and Allen–Feldman diffusivities of our DFT code, with the cells pooled. A participation ratio is 1 where all atoms share a mode's energy equally.", "known_error": "They weren't checked against measurements. In four cells of various glasses, VASP's wavenumbers agreed within about 5 cm⁻¹ (root mean square). So small a cell describes the lowest band poorly, and overstates a localised mode's participation ratio.", "columns": ["per cent of the modes", "their mean diffusivity in mm²/s", "per cent of the conductivity at 300 K", "their mean participation ratio at Γ", "per cent of the infrared intensity at Γ, by the Born charges of every cell"], "by_wavenumber_per_cm": {"0 to 50": [1.1, 1.262, 4.7, 0.21, 0.1], "50 to 100": [5.6, 0.599, 11.7, 0.22, 0.6], "100 to 150": [8.5, 0.457, 13.4, 0.27, 1.5], "150 to 200": [8.5, 0.412, 11.7, 0.35, 2.8], "200 to 250": [8.7, 0.381, 10.7, 0.4, 6.6], "250 to 300": [8.3, 0.344, 8.8, 0.42, 10.4], "300 to 350": [7.8, 0.321, 7.3, 0.43, 12.3], "350 to 400": [7.4, 0.323, 6.5, 0.4, 13.0], "400 to 450": [7.5, 0.321, 6.1, 0.39, 12.1], "450 to 500": [7.3, 0.313, 5.4, 0.37, 11.8], "500 to 550": [7.0, 0.298, 4.5, 0.35, 9.7], "550 to 600": [5.4, 0.271, 2.9, 0.32, 6.0], "600 to 650": [3.9, 0.264, 1.8, 0.28, 3.8], "650 to 700": [3.9, 0.291, 1.8, 0.3, 2.5], "700 to 750": [3.6, 0.277, 1.4, 0.27, 2.2], "750 to 800": [3.0, 0.22, 0.8, 0.19, 1.8], "800 to 850": [2.0, 0.186, 0.4, 0.11, 1.7], "850 to 900": [0.5, 0.105, 0.1, 0.04, 0.8], "900 to 950": [0.2, 0.175, 0.0, 0.02, 0.3]}}, "dielectric_response": {"method": "Perturbation theory in r²SCAN+rVV10 by our DFT code, on a shifted 2×2×2 mesh, with the ions' part from the harmonic modes at Γ. One soft mode can dominate that part in a cell, so these are medians over every cell.", "known_error": "These weren't themselves checked against measurements. In 356 oxide cells both constants were a median 2% above those of a method in VASP, whose static constant erred by about 25% against measured oxides. That one was 1.6 to 1.8 times too high for five of nine films with much La or Zr, and only 0.4 to 0.6 of the four highest measured constants, those of Nb₂O₅, SrTa₂O₆, LaLuO₃ and a bismuth borate.", "electronic_dielectric_constant": 4.37, "static_dielectric_constant": 20.1, "mean_born_charges_e": {"Al": 3.05, "Hf": 5.05, "O": -2.47, "Zr": 5.06}}, "run_times": ["r²SCAN+rVV10 relaxation, perturbation theory with a field and Allen–Feldman sums in our DFT code, 6 runs (97 to 100 atoms): 495 to 631 s each on 16 vCPUs (AMD EPYC)."]}